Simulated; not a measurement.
{"formula": "Y2Hf2O7", "space_group": "Fd-3m", "property": "phonon spectrum", "method": {"name": "harmonic phonons by finite displacements in r²SCAN", "program": "The DFT code for the forces and phonopy 4.13 for the interpolation, with our own scripts for the force constants and sums", "known_error": "In our tests of r²SCAN on insulators without moments, the highest optical frequency at Γ, without any longitudinal shift, was typically 1.3% from the measured one (91 crystals) and the entropy at 298 K 1.2% (62), with nine in ten within about 6 and 4%, but one soft polar mode was 30% too low."}, "notes": ["The force constants are from frozen waves at 3 distinct wavevectors, on a superlattice that is at least 14 Å across.", "The LO–TO splitting is from Born charges and ε∞ found by perturbation theory with r²SCAN.", "The sums over the modes are given whether or not the crystal survives to each temperature, and leave out anharmonicity and thermal expansion.", "An instability between the calculated wavevectors could be missed, as could a weak one to a uniform strain.", "The Debye temperature is that of a Debye spectrum with the same mean frequency, and can lie far from the usual one, which rests on the sound waves.", "The dispersion's lines are in the reciprocal axes of the conventional cell, and run from Γ up to the wave that doubles the primitive cell. A point with * is interpolated, which is least sure for the lowest branches, and can make a real mode imaginary. At ζ = 0 the longitudinal modes have their shift for that direction.", "The values leave out spin–orbit coupling.", "The remaining notes are on the crystal's structure and ground state.", "The gap in r²SCAN is typically 20 to 30% too narrow, by our tests."], "values": {"has_imaginary_modes": false, "highest_frequency_cm-1": 806, "optical_frequencies_at_gamma_cm-1": [48, 48, 48, 82, 82, 82, 96, 96, 102, 102, 103, 103, 103, 135, 135, 135, 171, 171, 171, 204, 204, 204, 215, 239, 239, 239, 275, 305, 305, 305, 308, 308, 308, 310, 310, 310, 340, 340, 362, 362, 396, 400, 400, 400, 407, 407, 407, 506, 527, 527, 527, 544, 544, 544, 624, 624, 624, 627, 627, 627, 800, 800, 800], "frequencies_at_zone_boundary_cm-1": {"L": [50, 67, 67, 71, 71, 88, 88, 95, 100, 100, 102, 102, 126, 136, 147, 147, 150, 150, 154, 154, 174, 174, 174, 189, 204, 211, 223, 244, 244, 248, 288, 288, 305, 305, 310, 321, 321, 327, 329, 329, 356, 384, 384, 389, 389, 404, 418, 419, 419, 447, 509, 509, 529, 531, 531, 541, 625, 626, 634, 634, 634, 634, 705, 788, 801, 801], "X": [55, 55, 65, 65, 76, 76, 87, 87, 118, 118, 126, 126, 135, 135, 142, 142, 148, 148, 153, 153, 154, 154, 190, 190, 205, 205, 258, 258, 260, 260, 261, 261, 297, 297, 305, 305, 319, 319, 349, 349, 352, 352, 382, 382, 408, 408, 422, 422, 432, 432, 511, 511, 519, 519, 541, 541, 624, 624, 636, 636, 637, 637, 749, 749, 803, 803]}, "dispersion_cm-1": {"(ζ, 0, 0)": {"ζ = 0": [0, 0, 0, 48, 48, 48, 82, 82, 86, 96, 96, 102, 102, 103, 103, 103, 135, 135, 162, 171, 171, 202, 204, 204, 205, 215, 239, 239, 239, 275, 305, 305, 308, 308, 308, 311, 311, 311, 340, 340, 362, 362, 396, 396, 400, 400, 407, 407, 407, 470, 506, 527, 527, 527, 544, 544, 624, 624, 624, 627, 627, 627, 689, 800, 800, 800], "ζ = 1/2*": [48, 48, 60, 60, 60, 87, 87, 90, 99, 105, 110, 110, 110, 114, 122, 125, 135, 135, 163, 163, 173, 173, 176, 196, 207, 216, 245, 246, 254, 254, 294, 294, 296, 298, 306, 306, 334, 335, 335, 338, 348, 358, 392, 392, 392, 400, 414, 414, 423, 450, 520, 520, 528, 531, 531, 535, 624, 626, 631, 631, 632, 632, 704, 788, 801, 801], "ζ = 1": [55, 55, 65, 65, 76, 76, 87, 87, 118, 118, 126, 126, 135, 135, 142, 142, 148, 148, 153, 153, 154, 154, 190, 190, 205, 205, 258, 258, 260, 260, 261, 261, 297, 297, 305, 305, 319, 319, 349, 349, 352, 352, 382, 382, 408, 408, 422, 422, 432, 432, 511, 511, 519, 519, 541, 541, 624, 624, 636, 636, 637, 637, 749, 749, 803, 803]}, "(ζ, ζ, 0)": {"ζ = 0": [0, 0, 0, 48, 48, 48, 82, 82, 86, 96, 96, 102, 102, 103, 103, 103, 135, 135, 162, 171, 171, 202, 204, 204, 205, 215, 239, 239, 239, 275, 305, 305, 308, 308, 308, 311, 311, 311, 340, 340, 362, 362, 396, 396, 400, 400, 407, 407, 407, 470, 506, 527, 527, 527, 544, 544, 624, 624, 624, 627, 627, 627, 689, 800, 800, 800], "ζ = 1/2*": [55, 61, 67, 68, 81, 86, 88, 92, 93, 106, 107, 112, 124, 131, 138, 141, 142, 143, 152, 155, 162, 182, 184, 190, 200, 227, 232, 234, 247, 272, 276, 282, 302, 302, 306, 308, 320, 320, 343, 345, 352, 368, 386, 388, 399, 407, 413, 415, 428, 439, 515, 518, 522, 524, 537, 537, 624, 626, 634, 634, 635, 635, 712, 780, 801, 805], "ζ = 1": [55, 55, 65, 65, 76, 76, 87, 87, 118, 118, 126, 126, 135, 135, 142, 142, 148, 148, 153, 153, 154, 154, 190, 190, 205, 205, 258, 258, 260, 260, 261, 261, 297, 297, 305, 305, 319, 319, 349, 349, 352, 352, 382, 382, 408, 408, 422, 422, 432, 432, 511, 511, 519, 519, 541, 541, 624, 624, 636, 636, 637, 637, 749, 749, 803, 803]}, "(ζ, ζ, ζ)": {"ζ = 0": [0, 0, 0, 48, 48, 48, 82, 82, 86, 96, 96, 102, 102, 103, 103, 103, 135, 135, 162, 171, 171, 202, 204, 204, 205, 215, 239, 239, 239, 275, 305, 305, 308, 308, 308, 311, 311, 311, 340, 340, 362, 362, 396, 396, 400, 400, 407, 407, 407, 470, 506, 527, 527, 527, 544, 544, 624, 624, 624, 627, 627, 627, 689, 800, 800, 800], "ζ = 1/4*": [46, 46, 49, 64, 64, 85, 85, 85, 98, 98, 99, 101, 101, 107, 125, 125, 139, 139, 166, 166, 173, 181, 181, 195, 210, 222, 224, 252, 254, 254, 289, 289, 309, 309, 314, 316, 316, 319, 340, 340, 364, 364, 373, 400, 400, 401, 410, 410, 417, 454, 523, 523, 523, 532, 534, 534, 624, 627, 630, 630, 631, 631, 696, 795, 800, 800], "ζ = 1/2": [50, 67, 67, 71, 71, 88, 88, 95, 100, 100, 102, 102, 126, 136, 147, 147, 150, 150, 154, 154, 174, 174, 174, 189, 204, 211, 223, 244, 244, 248, 288, 288, 305, 305, 310, 321, 321, 327, 329, 329, 356, 384, 384, 389, 389, 404, 418, 419, 419, 447, 509, 509, 529, 531, 531, 541, 625, 626, 634, 634, 634, 634, 705, 788, 801, 801]}}, "density_of_states": {"bin_width_cm-1": 50, "percent_of_modes": [1, 13, 14, 10, 6, 8, 10, 7, 8, 0, 9, 0, 9, 0, 1, 2, 3]}, "mean_frequency_cm-1": 324, "mean_frequency_by_element_cm-1": {"Y": 146, "Hf": 161, "O": 422}, "debye_temperature_of_the_mean_frequency_K": 622, "widest_gap_cm-1": 80, "branch_groups": [{"branches": 50, "range_cm-1": [0, 470], "kinetic_energy_percent": {"O": 53, "Y": 24, "Hf": 23}}, {"branches": 6, "range_cm-1": [506, 544], "kinetic_energy_percent": {"O": 95}}, {"branches": 6, "range_cm-1": [624, 637], "kinetic_energy_percent": {"O": 99}}, {"branches": 4, "range_cm-1": [689, 806], "kinetic_energy_percent": {"O": 98}}], "zero_point_energy_meV_per_atom": 60.3, "vibrational_free_energy_meV_per_atom": {"50 K": 60, "100 K": 58, "200 K": 46, "298 K": 27, "600 K": -70, "1000 K": -255}, "vibrational_entropy_J_per_K_mol_atoms": {"50 K": 2.0, "100 K": 6.6, "200 K": 15.5, "298 K": 22.7, "600 K": 38.0, "1000 K": 50.2}, "isochoric_heat_capacity_J_per_K_mol_atoms": {"50 K": 4.2, "100 K": 9.4, "200 K": 16.3, "298 K": 19.8, "600 K": 23.3, "1000 K": 24.3}, "isochoric_specific_heat_at_298_K_J_per_g_K": 0.336, "mean_on_site_force_constant_N_per_m": {"Y": 160, "Hf": 379, "O": 201}, "rms_displacement_along_one_axis_at_298_K_Å": {"Y": 0.096, "Hf": 0.059, "O": 0.085}, "rms_displacement_along_one_axis_at_0_K_Å": {"Y": 0.042, "Hf": 0.028, "O": 0.057}}, "structure": {"origin_choice": 2, "cell": {"a": 10.457}, "sites": [["Y", "16c", 0, 0, 0], ["Hf", "16d", 0.5, 0.5, 0.5], ["O", "8a", 0.125, 0.125, 0.125], ["O", "48f", 0.4117, 0.125, 0.125]], "relaxed_in": "r²SCAN", "starting_structure": "a calculated one from the Materials Project"}, "ground_state": {"method": "r²SCAN", "program": "dft", "energy_above_hull_meV_per_atom": 34, "magnetic_order": "none"}, "notes_on_the_results": {"notes": ["The optical frequencies at Γ are without the shift of the longitudinal modes, which takes none above the highest.", "The zone's boundary is listed only where a wave doubles the cell. The softest mode there has 99% of its kinetic energy on Y, and moves the atoms mostly across the wavevector. Y moves furthest."]}, "run_times": {"this_property": ["r²SCAN single point (22 atoms, 4×4×4 k-mesh): 15 s on 4 vCPUs (AMD EPYC).", "r²SCAN single point, 19 runs: from 16 s (22 atoms, 4×4×4 k-mesh) to 50 s (44 atoms, 32 k-points) on 16 vCPUs (AMD EPYC), summing to 10 min.", "r²SCAN DFPT permittivity and Born charges with their ground state (22 atoms, 3×3×3 k-mesh, further k-points of its own for the field's response): 20 s on 16 vCPUs (AMD EPYC).", "phonopy, phonon spectrum and thermal properties from given force constants (22 atoms): 4 s on 4 vCPUs (AMD EPYC).", "phonopy, phonon density of states from given force constants (22 atoms): 2 s on 4 vCPUs (AMD EPYC).", "phonopy, phonon dispersion from given force constants (22 atoms): 2 s on 4 vCPUs (AMD EPYC).", "Together these used 2.8 vCPU-hours."]}}